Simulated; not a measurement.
{"formula": "Ba3Sn2O7", "space_group": "Cmmm", "property": "Seebeck coefficient against doping and temperature", "of": {"carriers": "holes"}, "method": {"name": "Boltzmann equation at a constant relaxation time, on HSE06's bands with spin–orbit coupling, as our own script fitted them to its levels and r²SCAN's", "program": "The DFT code and BoltzTraP2 26.3.1", "known_error": "In our only tests with gaps over 1 eV in r²SCAN, on three oxides and TiCoSb, whose gaps reach 2.2 eV, it fell short of all 14 measured coefficients, typically by a third. Our checks add no k-points between the lines that a note describes, so a value can occasionally be off by several times what they show, above all where many bands cross near an edge, as in a supercell."}, "notes": ["Each mass is that of one parabolic band with as many holes and the same conductivity or Seebeck coefficient.", "The values without an axis are for grains of all orientations side by side.", "While one sign of carrier conducts, the coefficient depends on how the relaxation time changes with energy, and not on its length. The second set of values has scattering in proportion to the density of states, which in doped crystals missed measurements by more, nearly always falling short, and sometimes had the wrong sign.", "Doping only moves the Fermi level in the static crystal's bands, which is crude at 10²¹ per cm³. Phonon drag and polarons are left out, and whether the crystal can be so doped or so heated isn't calculated.", "The remaining notes are on the crystal's structure and ground state.", "The gap in r²SCAN+rVV10 is typically 20 to 30% too narrow, by our tests."], "caution": "Some of these results are doubtful; see the notes after them.", "structure": {"cell": {"a": 4.158, "b": 21.885, "c": 4.052}, "sites": [["Ba", "2a", 0, 0, 0], ["Ba", "4i", 0, 0.1825, 0], ["Sn", "4j", 0, 0.4049, 0.5], ["O", "2c", 0.5, 0, 0.5], ["O", "4i", 0, 0.4058, 0], ["O", "4j", 0, 0.0937, 0.5], ["O", "4j", 0, 0.3114, 0.5]], "relaxed_in": "r²SCAN+rVV10", "starting_structure": "a calculated one from the Alexandria database"}, "values": {"net_doping_per_cm3": [1e+18, 1e+19, 1e+20, 1e+21], "seebeck_coefficient_microvolt_per_K": {"300 K": [606, 410, 228, 124], "600 K": [780, 582, 388, 218], "900 K": [856, 658, 461, 271]}, "seebeck_coefficient_with_scattering_by_density_of_states_microvolt_per_K": {"300 K": [514, 317, 130, 8], "600 K": [652, 454, 259, 93], "900 K": [742, 544, 348, 167]}, "seebeck_coefficient_by_axis_microvolt_per_K": {"a": {"300 K": [610, 413, 228, 107], "600 K": [761, 563, 368, 195], "900 K": [835, 637, 440, 251]}, "b": {"300 K": [593, 396, 217, 126], "600 K": [768, 570, 376, 207], "900 K": [844, 646, 449, 260]}, "c": {"300 K": [624, 428, 250, 164], "600 K": [833, 635, 441, 267], "900 K": [899, 700, 503, 309]}}, "conductivity_over_relaxation_time_1e18_per_ohm_m_s": {"300 K": [0.014, 0.14, 1.3, 7.9], "600 K": [0.0075, 0.075, 0.73, 6.2], "900 K": [0.0055, 0.055, 0.55, 5.1]}, "conductivity_over_relaxation_time_by_axis_1e18_per_ohm_m_s": {"a": {"300 K": [0.021, 0.21, 1.9, 11], "600 K": [0.01, 0.1, 0.99, 8.1], "900 K": [0.0068, 0.068, 0.67, 6.1]}, "b": {"300 K": [0.015, 0.15, 1.3, 7.6], "600 K": [0.0071, 0.071, 0.69, 5.7], "900 K": [0.005, 0.05, 0.49, 4.5]}, "c": {"300 K": [0.0071, 0.071, 0.64, 4.7], "600 K": [0.0052, 0.052, 0.51, 4.9], "900 K": [0.0048, 0.048, 0.48, 4.7]}}, "fermi_level_below_the_valence_band_top_eV": {"300 K": [-0.12, -0.06, 0.01, 0.09], "600 K": [-0.33, -0.21, -0.09, 0.04], "900 K": [-0.57, -0.39, -0.21, -0.02]}, "conductivity_mass_in_electron_masses": {"300 K": [2.0, 2.0, 2.2, 3.5], "600 K": [3.8, 3.8, 3.9, 4.5], "900 K": [5.1, 5.1, 5.1, 5.5]}, "seebeck_mass_in_electron_masses": {"300 K": [2.4, 2.4, 2.6, 4.7], "600 K": [4.6, 4.6, 4.7, 5.6], "900 K": [5.5, 5.5, 5.6, 5.8]}, "highest_power_factor_over_relaxation_time_1e10_W_per_m_K2_s": {"300 K": 12, "600 K": 30, "900 K": 38}, "doping_at_that_power_factor_per_cm3": {"300 K": 1e+21, "600 K": 1e+21, "900 K": 1e+21}, "seebeck_coefficient_at_that_power_factor_microvolt_per_K": {"300 K": 124, "600 K": 218, "900 K": 271}, "gap_of_these_bands_eV": 3.52}, "ground_state": {"method": "r²SCAN+rVV10", "program": "dft", "energy_above_hull_meV_per_atom": 81, "magnetic_order": "none"}, "notes_on_the_results": {"notes": ["The bands are r²SCAN's, corrected by a fit to HSE06's own levels at 65 k-points. Near the edges the fit misses a point that is left out of it by about 8 meV, on average.", "The bands have a gap of 3.52 eV, against a gap of 2.61 eV in r²SCAN with spin–orbit coupling.", "Within 0.3 eV of their top, the valence bands have maxima at the zone-boundary point k = (0.5, 0.5, 0.5) (2 valleys), at a point near k = (0.44, 0, 0.5) (2 valleys, 0.08 eV lower), at Γ (one valley, 0.13 eV lower) and at a point near k = (0.36, 0.01, 0.5) (2 valleys, 0.17 eV lower). Here k is in the reciprocal axes of the conventional cell. Valleys with a barrier of under 15 meV between them count as one. Where two bands cross, the interpolation can make the crossing look like a valley.", "The sums count the calculated bands' states within 1.2 eV of the band edges, with BoltzTraP2's limit on the Fermi function's argument (fd._FD_XMAX) set to 60. For the second set, our script finds the mean squared velocity at each energy in bins of 0.005 meV, on up to eight randomly shifted k-meshes.", "BoltzTraP2 interpolated the bands from 491 k-points that symmetry leaves distinct, and misses further points near the edges by about 1 meV. The crystal's lattice planes lie up to 10.9 Å apart, so each k-point near a band edge was put on a line of 12 across the zone, at right angles to those planes. As a check, the sums were repeated with lines of half as many, and with a Fourier series that is smoother from one line to the next, each time with other random shifts. That changes the given tables of Seebeck coefficients and conductivities by 3% or less, with a coefficient's size taken as at least 86 μV/K and at most 500.", "The highest power factor is sought among the dopings of 10¹⁷ to 10²¹ per cm³ that give the coefficient the carriers' own sign, and leave the Fermi level within 0.5 eV of the gap. At 300, 600 and 900 K it is still rising at one of those limits.", "The remaining notes are on the crystal's structure and ground state.", "The crystal lies 81 meV per atom above another structure of this formula, one from the Materials Project in space group I4/mmm."]}, "run_times": {"this_property": ["r²SCAN single point, 2 runs (12 atoms): 7 s (60 k-points) and 14 s (243 k-points) on 4 vCPUs (AMD EPYC).", "r²SCAN single point with band energies, 2 runs (12 atoms, 60 k-points): 8 s (bands at 18 k-points) and 14 s (bands at 83 k-points) on 4 vCPUs (AMD EPYC).", "r²SCAN+SOC single point with band energies, 6 runs (12 atoms, 60 k-points): from 7 s (bands at 7 k-points) to 20 s (bands at 97 k-points) on 16 vCPUs, summing to 74 s.", "Gaussian-process model of a hybrid's correction to the bands, 4 runs: 2 to 3 s each on 4 vCPUs (Intel Xeon), summing to 9 s.", "HSE06+SOC single point with band energies, 3 runs (12 atoms, 20 k-points, light settings): from 54 s (bands at 17 k-points) to 66 s (bands at 22 k-points) on 16 vCPUs (AMD EPYC), summing to 2.9 min.", "r²SCAN+SOC single point with band energies, 3 runs (12 atoms, 60 k-points): from 42 s (bands at 107 k-points) to 44 s (bands at 106 k-points) on 16 vCPUs (Intel Xeon), summing to 2.1 min.", "BoltzTraP2, band interpolation and Boltzmann transport, 3 runs (12 atoms, 13 bands): from 14 s (491 irreducible k-points) to 21 s (301 irreducible k-points) on 4 vCPUs (AMD EPYC), summing to 50 s.", "BoltzTraP2, band interpolation and search for valleys (12 atoms, 13 bands, 177 irreducible k-points): 4 s on 4 vCPUs (AMD EPYC).", "Together these used 1.8 vCPU-hours."]}}